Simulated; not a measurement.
{"formula": "Cs2TeO3", "space_group": "P321", "property": "effective masses", "method": {"name": "r²SCAN+rVV10 without spin–orbit coupling or phonons, as the bare bands' conductivity masses, averaged over each edge's carriers at 300 K", "program": "The DFT code and BoltzTraP2 26.3.1", "known_error": "We have no test on bands as narrow as its holes', whose masses depend strongly on the functional, and whose real carriers often hop as small polarons, while in our tests the electrons' masses of 12 semiconductors were 8% off HSE06's."}, "notes": ["A carrier's mass is the harmonic mean over directions.", "The distance to the next band is the least at one k-point, among the states within 0.1 eV of the edge.", "The remaining notes are on the crystal's structure and ground state.", "The gap in r²SCAN+rVV10 is typically 20 to 30% too narrow, by our tests."], "structure": {"cell": {"a": 6.721, "c": 7.867}, "sites": [["Cs", "1a", 0, 0, 0], ["Cs", "1b", 0, 0, 0.5], ["Cs", "2d", "1/3", "2/3", 0.1342], ["Te", "2d", "1/3", "2/3", 0.6573], ["O", "6g", 0.14, 0.3898, 0.7653]], "relaxed_in": "r²SCAN+rVV10", "starting_structure": "a calculated one from the Materials Project"}, "values": {"electron_mass_mₑ": 1.6, "electron_masses_by_direction_mₑ": {"in the ab plane": 1.2, "along c": 6.0}, "electron_density_of_states_mass_mₑ": 2.6, "effective_density_of_conduction_states_at_300_K_per_cm3": 1.1e+20, "conduction_bottom_at": "K", "distance_to_the_next_conduction_band_eV": 0.64, "hole_mass_mₑ": 3.8, "hole_masses_by_direction_mₑ": {"in the ab plane": 5.9, "along c": 2.2}, "hole_density_of_states_mass_mₑ": 6.9, "effective_density_of_valence_states_at_300_K_per_cm3": 4.6e+20, "valence_top_at": "L", "distance_to_the_next_valence_band_eV": 0.0}, "ground_state": {"method": "r²SCAN+rVV10", "program": "dft", "energy_above_hull_meV_per_atom": 0, "magnetic_order": "none"}, "run_times": {"this_property": ["r²SCAN+rVV10 single point with band energies (12 atoms, 36 k-points, bands at 27 k-points): 16 s on 4 vCPUs (AMD EPYC).", "r²SCAN+rVV10 single point with band energies, 4 runs (12 atoms, 36 k-points): from 16 s (bands at 116 k-points) to 34 s (bands at 320 k-points) on 16 vCPUs (AMD EPYC), summing to 96 s.", "BoltzTraP2, band interpolation and Boltzmann transport (12 atoms, 6 bands, 278 irreducible k-points): 7 s on 4 vCPUs (AMD EPYC).", "Together these used 27 vCPU-minutes."]}}